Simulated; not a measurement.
{"formula": "CsAuBr4", "space_group": "P2_1/c", "property": "relaxed structure and formation energy", "method": {"name": "r²SCAN+rVV10", "program": "dft"}, "notes": ["A learned potential took the relaxation's first steps, and DFT finished it. No distortion of lower symmetry was looked for, except any that an order of spins or orbitals brings, so the crystal may be unstable against one.", "The values with spin–orbit coupling rest on a further run, with no atom moved. All the others leave it out.", "The hull is built from a list of measured and predicted phases of these elements, in the same method. Most of those were relaxed by a learned potential and then loosely by DFT, which in a few left the potential's cell as it was.", "In our tests the cohesive energies of 22 transition metals missed by 0.4 eV per atom on average, and a compound carries its elements' errors in proportion.", "A label such as Br1 counts that element's sites, in the structure's order.", "The formation energy is relative to bcc Cs, fcc Au and solid Br₂.", "In our tests on compounds of Rh, Ir, Pd, Pt or Au with oxygen or a halogen, the gap in r²SCAN+rVV10 was typically 30 to 50% narrower than HSE06's, which may itself be too wide.", "With spin–orbit coupling a gap in r²SCAN+rVV10 is usually too narrow, so it needn't be nearer the real one than the gap without."], "caution": "Some of these results are doubtful; see the notes after them.", "structure": {"cell": {"a": 7.575, "b": 6.319, "c": 10.447, "beta": 122.62}, "sites": [["Cs", "2a", 0, 0, 0], ["Au", "2d", 0.5, 0, 0.5], ["Br", "4e", 0.1218, 0.009, 0.3876], ["Br", "4e", 0.4528, 0.707, 0.3292]], "relaxed_in": "r²SCAN+rVV10", "before_relaxation": {"source": "a calculated one from the Open Quantum Materials Database", "space_group": "P2_1/c", "cell": {"a": 7.72, "b": 6.524, "c": 10.964, "beta": 122.49}, "sites": [["Cs", "2a", 0, 0, 0], ["Au", "2d", 0.5, 0, 0.5], ["Br", "4e", 0.124, 0.0099, 0.385], ["Br", "4e", 0.4585, 0.7269, 0.3289]]}}, "values": {"formation_energy_eV_per_atom": -0.882, "energy_above_hull_meV_per_atom": 0, "cohesive_energy_eV_per_atom": 2.64, "band_gap_eV": 1.68, "gap_is_direct": false, "least_direct_gap_eV": 1.71, "density_g_per_cm3": 5.12, "volume_Å3_per_atom": 35.1, "magnetic_order": "none", "formation_energy_with_spin_orbit_eV_per_atom": -0.884, "band_gap_with_spin_orbit_eV": 1.56, "least_direct_gap_with_spin_orbit_eV": 1.59, "dimensions_of_bonding": 3, "is_polar": false, "nearest_neighbours_Å": {"Au–Br": 2.44, "Cs–Br": 3.61}, "neighbours": {"Cs": "10 Br at 3.61 to 3.78 Å", "Au": "4 Br (2 at 2.44 and 2 at 2.46 Å) [AuBr₄ square]", "Br1": "1 Au at 2.44 Å and 3 Cs (1 at 3.61, 1 at 3.64 and 1 at 3.71 Å)", "Br2": "1 Au at 2.46 Å and 2 Cs at 3.76 and 3.78 Å"}, "lowest_mixture_of_other_formulas": [{"formula": "Cs3Au2Br11", "space_group": "P2_1/c", "share_of_atoms": 0.533, "formation_energy_eV_per_atom": -0.949, "structure_is_from": "the Materials Project"}, {"formula": "CsAuBr3", "space_group": "I4/mmm", "share_of_atoms": 0.333, "formation_energy_eV_per_atom": -1.028, "structure_is_from": "the Materials Project"}, {"formula": "AuBr3", "space_group": "P2_1/c", "share_of_atoms": 0.133, "formation_energy_eV_per_atom": -0.172, "structure_is_from": "the Materials Project"}], "energy_above_that_mixture_meV_per_atom": -11}, "notes_on_the_results": {"notes": ["Another structure of this formula, one built by analogy with a form of CsAuCl₄, in space group C2/c, lies 1 meV per atom above the crystal, which counts as a tie, and has nearly the same volume.", "The relaxed crystal is itself among the listed phases, one built by analogy with a form of RbAuBr₄.", "No moments survive from a start with parallel spins.", "The band gap is indirect, from the zone-boundary point k = (0.5, 0.5, 0) to Γ. The least direct gap lies at the zone-boundary point k = (0.5, 0, 0). Here k is in the reciprocal axes of the conventional cell."], "on_the_method": {"known_error": "On compounds with a large volume per atom in our tests, it missed measured formation enthalpies by 0.06 eV per atom and volumes by 1.7% on average. Its competing phases and elements may have used any of our builds. Put on one zero, their energies agreed within 0.13 meV per atom in nine of ten, but about one magnetic run in fifty ended in another state."}}, "run_times": {"relaxation_and_ground_state": ["The learned potential PET-MAD, first guess at the structure, which DFT may not use (12 atoms): 6 s on 4 vCPUs (AMD EPYC).", "r²SCAN+rVV10 single point, 2 runs (12 atoms): 14 s (18 k-points) and 18 s (24 k-points, spin-polarised) on 4 vCPUs (Intel Xeon).", "r²SCAN+rVV10 relaxation, 2 runs (12 atoms): 6 s (90 k-points, 2 steps) and 9 s (24 k-points, 6 steps) on 16 vCPUs.", "r²SCAN+rVV10 single point with band energies, 2 runs (12 atoms, 24 k-points): 5 s (bands at 74 k-points) and 9 s (bands at 51 k-points) on 16 vCPUs.", "r²SCAN+rVV10 single point with band energies (12 atoms, 24 k-points, bands at 15 k-points): 20 s on 4 vCPUs (Intel Xeon).", "r²SCAN+rVV10+SOC single point with band energies, 2 runs (12 atoms, 18 k-points): 13 s (with a search for the band edges over many further k-points) and 15 s (bands at 14 k-points) on 16 vCPUs (Intel Xeon).", "Together these used 19 vCPU-minutes."]}}